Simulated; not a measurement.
{"formula": "Hf3Ni4Sb4", "space_group": "I-42m", "property": "elastic stiffness", "method": {"name": "r²SCAN, from the stresses under strains of about 1% with the atoms relaxed, at 0 K", "program": "dft", "known_error": "In our tests of r²SCAN on semiconductors and insulators without moments, the bulk modulus was typically 6% from the measured one (167 crystals), and the shear modulus 4%, mostly too high (57)."}, "notes": ["The constants are the independent ones, in Voigt's notation, with x along a and y in the plane of a and b.", "The first three moduli are a polycrystal's, as Hill's means of Reuss's and Voigt's bounds, and they give the sound speeds and the Debye temperature. The hydrostatic bulk modulus is a single crystal's, in the limit of zero pressure. The minimum conductivity is Cahill's estimate of what vibrations alone would carry in the same solid fully disordered, at high temperature, and isn't the crystal's.", "An elastically stable crystal can still have unstable vibrations.", "The values leave out spin–orbit coupling."], "caution": "The crystal's structure or ground state is in some doubt; see the notes after the results.", "values": {"bulk_modulus_GPa": 122, "shear_modulus_GPa": 71.7, "young_modulus_GPa": 180, "poisson_ratio": 0.25, "elastically_stable": true, "elastic_constants_GPa": {"C11": 226, "C12": 72.4, "C13": 71.1, "C33": 219, "C44": 67.2, "C66": 73.2}, "density_g_per_cm3": 9.59, "hydrostatic_bulk_modulus_GPa": 122, "bulk_modulus_bounds_GPa": [122, 122], "shear_modulus_bounds_GPa": [71.6, 71.9], "universal_anisotropy_index": 0.02, "bulk_over_shear_modulus": 1.7, "young_moduli_along_x_y_z_GPa": [190, 190, 185], "linear_compressibilities_along_x_y_z_per_TPa": [2.68, 2.68, 2.83], "longitudinal_sound_speed_km_per_s": 4.76, "transverse_sound_speed_km_per_s": 2.73, "mean_sound_speed_km_per_s": 3.04, "debye_temperature_K": 334, "minimum_lattice_thermal_conductivity_W_per_m_K": 0.78}, "structure": {"cell": {"a": 6.04, "c": 11.932}, "sites": [["Hf", "2a", 0, 0, 0], ["Hf", "4d", 0, 0.5, 0.25], ["Ni", "8i", 0.2393, 0.2393, 0.1292], ["Sb", "4c", 0, 0.5, 0], ["Sb", "4e", 0, 0, 0.2627]], "relaxed_in": "r²SCAN", "starting_structure": "a calculated one from the Open Quantum Materials Database"}, "ground_state": {"method": "r²SCAN", "program": "dft", "energy_above_hull_meV_per_atom": 0, "magnetic_order": "none"}, "notes_on_the_results": {"notes": ["The remaining notes are on the crystal's structure and ground state.", "Without spin–orbit coupling, a narrow gap in r²SCAN of a compound of Sb, Te, Hg or Tl can be too wide as well as too narrow."]}, "run_times": {"this_property": ["r²SCAN relaxation in a fixed cell for the elastic constants, 5 runs (11 atoms, 245 k-points): from 15 s (1 step) to 57 s (4 steps) on 16 vCPUs (AMD EPYC), summing to 3.1 min."]}}